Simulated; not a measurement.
{"formula": "Tl2InGaCl6", "space_group": "R-3", "property": "relaxed structure and formation energy", "method": {"name": "r²SCAN+rVV10", "program": "our DFT code"}, "notes": ["The values with spin–orbit coupling rest on a further run, with no atom moved. All the others leave it out. In our tests on six compounds, our DFT code and VASP differed by 0.01 eV per atom on average in the coupling's effect on the formation energy.", "The hull is built from a list of measured and predicted phases of these elements, in the same method. Most of those were relaxed by a learned potential and then loosely by DFT, which in a few left the potential's cell as it was.", "Without spin–orbit coupling, which lowers free atoms of Tl, Pb, Bi and Po, the cohesive energy is too high.", "The formation energy is relative to hcp Tl, fcc In, α-Ga and Cl₂ molecules.", "Our list of phases has no other structure of this formula, so none was compared.", "Without spin–orbit coupling, the gap in r²SCAN+rVV10 of a halide of Tl or Pb is typically about 10% too narrow."], "structure": {"cell": {"a": 7.676, "c": 16.687}, "sites": [["Tl", "6c", 0, 0, 0.2465], ["In", "3a", 0, 0, 0], ["Ga", "3b", 0, 0, 0.5], ["Cl", "18f", 0.0384, 0.4356, 0.7536]], "relaxed_in": "r²SCAN+rVV10", "before_relaxation": {"source": "a calculated one from the Alexandria database", "space_group": "R3", "cell": {"a": 7.599, "c": 18.746}, "sites": [["Tl", "3a", 0, 0, 0], ["Tl", "3a", 0, 0, 0.4948], ["In", "3a", 0, 0, 0.7169], ["Ga", "3a", 0, 0, 0.2236], ["Cl", "9b", 0.0209, 0.585, 0.4576], ["Cl", "9b", 0.1052, 0.3667, 0.2999]]}}, "values": {"formation_energy_eV_per_atom": -1.233, "energy_above_hull_meV_per_atom": 68, "cohesive_energy_eV_per_atom": 3.06, "band_gap_eV": 2.48, "gap_is_direct": false, "least_direct_gap_eV": 2.81, "density_g_per_cm3": 4.71, "volume_Å3_per_atom": 28.39, "magnetic_order": "none", "formation_energy_with_spin_orbit_eV_per_atom": -1.194, "band_gap_with_spin_orbit_eV": 2.47, "least_direct_gap_with_spin_orbit_eV": 2.8, "dimensions_of_bonding": 3, "is_polar": false, "nearest_neighbours_Å": {"In–Cl": 2.52, "Ga–Cl": 2.88, "Tl–Cl": 3.21}, "neighbours": {"Tl": "6 Cl (3 at 3.21 and 3 at 3.37 Å) [3 more Cl at 3.86 Å]", "In": "6 Cl at 2.52 Å [InCl₆ octahedron]", "Ga": "6 Cl at 2.88 Å [GaCl₆ octahedron, angles 80 to 100°]", "Cl": "1 In at 2.52 Å, 1 Ga at 2.88 Å and 2 Tl at 3.21 and 3.37 Å"}, "lowest_mixture_of_other_formulas": [{"formula": "Tl3InCl6", "space_group": "P4_2/m", "share_of_atoms": 0.451, "formation_energy_eV_per_atom": -1.358, "structure_is_by_analogy": true}, {"formula": "TlGaCl4", "space_group": "Pnma", "share_of_atoms": 0.388, "formation_energy_eV_per_atom": -1.405, "structure_is_from": "the Materials Project"}, {"formula": "In7Cl9", "space_group": "Pa-3", "share_of_atoms": 0.126, "formation_energy_eV_per_atom": -1.137, "structure_is_from": "the Materials Project"}, {"formula": "Ga", "share_of_atoms": 0.035}], "energy_above_that_mixture_meV_per_atom": 68}, "notes_on_the_results": {"notes": ["DFT reaches this structure both by itself and after a learned potential has taken the relaxation's first steps. No distortion of lower symmetry was looked for, except any that an order of spins or orbitals brings, so the crystal may be unstable against one.", "The crystal's relaxation began in space group R3 with 10 atoms in the primitive cell, and ended within 0.03 Å of the higher symmetry of space group R-3.", "Through its 6 Cl, Tl shares a face with 1 In, edges with 3 Tl and 3 Ga, and corners with 3 In. Through its 6 Cl, In shares faces with 2 Tl, and corners with 6 Tl and 6 Ga. Through its 6 Cl, Ga shares edges with 6 Tl, and corners with 6 In.", "No moments survive from a start with parallel spins.", "The band gap is indirect, from the zone-boundary point k = (0, 0.5, 1) to the zone-boundary point k = (0.5, 0, 0.5). The least direct gap lies at the zone-boundary point k = (0.5, 0, 0.5). Here k is in the reciprocal axes of the conventional cell."], "on_the_method": {"known_error": "On compounds with a large volume per atom in our tests, it missed measured formation enthalpies by 0.06 eV per atom and volumes by 1.7% on average. Its competing phases and elements may have used any of our builds. Put on one zero, their energies agreed within 0.13 meV per atom in nine of ten, but about one magnetic run in fifty ended in another state."}}, "run_times": {"relaxation_and_ground_state": ["The learned potential PET-MAD, first guess at the structure, which DFT may not use (10 atoms): 11 s on 4 vCPUs (AMD EPYC).", "Our DFT code, r²SCAN+rVV10 single point, 3 runs (10 atoms): from 11 s (3×3×3 k-mesh) to 17 s (50 k-points, spin-polarised) on 4 vCPUs (Intel Xeon), summing to 43 s.", "Our DFT code, r²SCAN+rVV10 relaxation, 2 runs (10 atoms): 11 s (162 k-points, 2 steps) and 18 s (50 k-points, 8 steps) on 16 vCPUs (Intel Xeon).", "Our DFT code, r²SCAN+rVV10 relaxation, 2 runs (10 atoms, 3×3×3 k-mesh): 14 s (4 steps) and 23 s (7 steps) on 4 vCPUs (Intel Xeon).", "Our DFT code, r²SCAN+rVV10 single point with band energies (10 atoms, 50 k-points, bands at 42 k-points): 4 s on 16 vCPUs (Intel Xeon).", "Our DFT code, r²SCAN+rVV10 single point with band energies (10 atoms, 50 k-points, bands at 14 k-points): 11 s on 4 vCPUs (Intel Xeon).", "Our DFT code, r²SCAN+rVV10+SOC single point with band energies (10 atoms, 3×3×3 k-mesh, bands at 10 k-points): 10 s on 16 vCPUs (Intel Xeon).", "Together these used 18 vCPU-minutes."]}}